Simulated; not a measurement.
{"formula": "Rb3GeS3", "space_group": "C2/m", "property": "relaxed structure and formation energy", "method": {"name": "r²SCAN+rVV10", "program": "dft"}, "notes": ["A learned potential took the relaxation's first steps, and DFT finished it. No distortion of lower symmetry was looked for, except any that an order of spins or orbitals brings, so the crystal may be unstable against one.", "The hull is built from a list of measured and predicted phases of these elements, in the same method. Most of those were relaxed by a learned potential and then loosely by DFT, which in a few left the potential's cell as it was.", "A label such as Rb1 counts that element's sites, in the structure's order.", "The formation energy is relative to bcc Rb, diamond Ge and orthorhombic S₈.", "Our list of phases has no other structure of this formula, so none was compared.", "The gap in r²SCAN+rVV10 is typically 20 to 30% too narrow, by our tests."], "structure": {"cell": {"a": 8.951, "b": 12.736, "c": 8.339, "beta": 115.68}, "sites": [["Rb", "4e", 0.25, 0.25, 0], ["Rb", "4h", 0, 0.1684, 0.5], ["Rb", "4i", 0.2788, 0, 0.3152], ["Ge", "4i", 0.3842, 0, 0.8473], ["S", "4i", 0.1398, 0, 0.8606], ["S", "8j", 0.0953, 0.3568, 0.2957]], "relaxed_in": "r²SCAN+rVV10", "before_relaxation": {"source": "a calculated one, made by putting other elements into a structure from the Materials Project or the Crystallography Open Database and relaxing it with the learned potential PET-OMat", "space_group": "C2/m", "cell": {"a": 9.119, "b": 13.012, "c": 8.58, "beta": 116.47}, "sites": [["Rb", "4e", 0.25, 0.25, 0], ["Rb", "4h", 0, 0.1703, 0.5], ["Rb", "4i", 0.2793, 0, 0.3125], ["Ge", "4i", 0.3847, 0, 0.8466], ["S", "4i", 0.1413, 0, 0.8565], ["S", "8j", 0.0947, 0.3586, 0.2939]]}}, "values": {"formation_energy_eV_per_atom": -1.23, "energy_above_hull_meV_per_atom": 0, "cohesive_energy_eV_per_atom": 3.48, "band_gap_eV": 2.73, "gap_is_direct": false, "least_direct_gap_eV": 2.8, "density_g_per_cm3": 3.3, "volume_Å3_per_atom": 30.6, "magnetic_order": "none", "dimensions_of_bonding": 3, "is_polar": false, "nearest_neighbours_Å": {"Ge–S": 2.23, "Rb–S": 3.26}, "neighbours": {"Rb1": "6 S (2 at 3.30, 2 at 3.39 and 2 at 3.58 Å)", "Rb2": "6 S (2 at 3.26, 2 at 3.28 and 2 at 3.46 Å)", "Rb3": "6 S at 3.38 to 3.46 Å [distorted RbS₆ trigonal prism]", "Ge": "3 S (2 at 2.23 and 1 at 2.24 Å) and 1 Ge at 2.49 Å [GeS₃, with angles of 110°]", "S1": "1 Ge at 2.24 Å and 6 Rb at 3.38 to 3.46 Å", "S2": "1 Ge at 2.23 Å and 6 Rb at 3.26 to 3.58 Å"}, "shortest_distances_of_other_pairs_Å": {"Rb–Ge": 3.81, "Rb–Rb": 3.82}, "lowest_mixture_of_other_formulas": [{"formula": "Rb4GeS4", "space_group": "P-43n", "share_of_atoms": 0.964, "formation_energy_eV_per_atom": -1.255, "structure_is_by_analogy": true}, {"formula": "Ge", "share_of_atoms": 0.036}], "energy_above_that_mixture_meV_per_atom": -20}, "notes_on_the_results": {"notes": ["The relaxed crystal is itself among the listed phases, one built by analogy with a form of K₃GeS₃.", "No moments survive from a start with parallel spins.", "The band gap is indirect, from a point near k = (0.25, 1, −0.05) to a point near k = (0.29, 0, 0.33). The least direct gap lies at a point near k = (0.31, 0, 0.3). Here k is in the reciprocal axes of the conventional cell."], "on_the_method": {"known_error": "On compounds with a large volume per atom in our tests, it missed measured formation enthalpies by 0.06 eV per atom and volumes by 1.7% on average. Its competing phases and elements may have used any of our builds. Put on one zero, their energies agreed within 0.13 meV per atom in nine of ten, but about one magnetic run in fifty ended in another state."}}, "run_times": {"relaxation_and_ground_state": ["r²SCAN+rVV10 single point (14 atoms, 3×3×3 k-mesh, spin-polarised): 19 s on 4 vCPUs (Intel Xeon).", "r²SCAN+rVV10 single point (14 atoms, 84 k-points): 10 s on 16 vCPUs (Intel Xeon).", "r²SCAN+rVV10 relaxation (14 atoms, 3×3×3 k-mesh, 6 steps): 11 s on 16 vCPUs (Intel Xeon).", "r²SCAN+rVV10 single point with band energies, 2 runs (14 atoms, 3×3×3 k-mesh): 6 s (bands at 21 k-points) and 10 s (bands at 76 k-points) on 16 vCPUs (AMD EPYC).", "r²SCAN+rVV10 single point with band energies (14 atoms, 3×3×3 k-mesh, bands at 10 k-points): 15 s on 4 vCPUs (Intel Xeon).", "Together these used 12 vCPU-minutes."]}}